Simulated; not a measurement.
{"formula": "C9H9Br3N2O3", "space_group": "P-1", "property": "spin–orbit splittings at the band edges", "method": {"name": "r²SCAN with spin–orbit coupling", "program": "dft", "known_error": "In our tests on 11 semiconductors with no atom heavier than tellurium, r²SCAN's split-off energies were typically 5% under the measured ones (in Carrier and Wei, arXiv:cond-mat/0403409), while its gaps are usually too narrow, and its spin splittings have had only one test against measurement (Sakano et al., arXiv:1205.3005)."}, "notes": ["The bands, and so the gap, were made self-consistent with spin–orbit coupling, with no atom moved.", "The crystal has an inversion, which with time reversal keeps every level twofold, so no band's spins are split.", "Coordinates of k are in the reciprocal axes of the conventional cell.", "The remaining notes are on the crystal's structure and ground state.", "In a crystal of molecules, the gap in r²SCAN+rVV10 was typically 35 to 45% narrower than by G₀W₀ in our tests."], "structure": {"cell": {"a": 8.853, "b": 9.07, "c": 9.088, "alpha": 70.42, "beta": 63.18, "gamma": 75.48}, "sites": [["C", "2i", 0.014, 0.1374, 0.3017], ["C", "2i", 0.1628, 0.2013, 0.2881], ["C", "2i", 0.2768, 0.2722, 0.7291], ["C", "2i", 0.2915, 0.8432, 0.5338], ["C", "2i", 0.3495, 0.3702, 0.7614], ["C", "2i", 0.3864, 0.8919, 0.9534], ["C", "2i", 0.4432, 0.7668, 0.4192], ["C", "2i", 0.4626, 0.1927, 0.164], ["C", "2i", 0.4735, 0.654, 0.3332], ["H", "2i", 0.0101, 0.173, 0.1753], ["H", "2i", 0.0324, 0.0085, 0.3376], ["H", "2i", 0.129, 0.7132, 0.5362], ["H", "2i", 0.2707, 0.8725, 0.9511], ["H", "2i", 0.3834, 0.1027, 0.586], ["H", "2i", 0.3774, 0.8505, 0.084], ["H", "2i", 0.3932, 1.0184, 0.9116], ["H", "2i", 0.4537, 0.3204, 0.1126], ["H", "2i", 0.4642, 0.1649, 0.2898], ["O", "2i", 0.1468, 0.297, 0.3621], ["O", "2i", 0.303, 0.9445, 0.5913], ["O", "2i", 0.3094, 0.1398, 0.1858], ["N", "2i", 0.1393, 0.8015, 0.5749], ["N", "2i", 0.4012, 0.1914, 0.6213], ["Br", "2i", 0.0486, 0.249, 0.8082], ["Br", "2i", 0.235, 0.5059, 0.9034], ["Br", "2i", 0.3174, 0.5438, 0.3405]], "relaxed_in": "r²SCAN+rVV10", "starting_structure": "a measured one from the Crystallography Open Database"}, "values": {"r²SCAN_gap_without_the_coupling_eV": 3.5, "r²SCAN_gap_with_the_coupling_eV": 3.5, "valence_top_at": "near k = (0.54, 0.33, 0.63)", "conduction_bottom_at": "zone-boundary point k = (0, 0.5, 0.5)", "valence_spin_splitting_meV": 0, "valence_spin_splitting_coefficient_α_eV_Å": 0, "conduction_spin_splitting_meV": 0, "conduction_spin_splitting_coefficient_α_eV_Å": 0}, "ground_state": {"method": "r²SCAN+rVV10", "program": "dft", "energy_above_hull_meV_per_atom": 284, "magnetic_order": "none"}, "notes_on_the_results": {"notes": ["Without the coupling, neither edge is a threefold level that lies clear of the other bands, so no split-off energy is given.", "The remaining notes are on the crystal's structure and ground state.", "Its volume ends 7% smaller than in the measured structure from which it began. The calculation leaves out thermal and zero-point expansion."]}, "run_times": {"this_property": ["r²SCAN single point, 2 runs (52 atoms): 14 s (3×3×3 k-mesh) and 33 s (72 k-points) on 16 vCPUs (Intel Xeon).", "r²SCAN single point with band energies, 2 runs (52 atoms, 3×3×3 k-mesh): 21 s (bands at 54 k-points) and 54 s (bands at 97 k-points) on 16 vCPUs.", "r²SCAN+SOC single point with band energies (52 atoms, 3×3×3 k-mesh, with a search for the band edges over many further k-points): 53 s on 16 vCPUs (Intel Xeon).", "Together these used 47 vCPU-minutes."]}}